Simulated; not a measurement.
{"formula": "ScMn6Sn4Ge2", "space_group": "P6/mmm", "property": "magnetic moments under pressure", "method": {"name": "r²SCAN, from cells of slightly less and more volume with the shape and atoms relaxed, at 0 K", "program": "dft", "known_error": "In our tests of r²SCAN on three strongly magnetic metals, the net moment's fall with pressure was within 12% of the measured one in two of them, but three times too small in YFe₂, and in 29 crystals whose d ln m/d ln V was 1 or more, another meta-GGA found no magnetic order in half, and typically differed by a factor of two in the rest."}, "notes": ["r²SCAN can give V, Cr or Mn moments that are too large, or that the real metal lacks, and may then make it far too soft. In one test, on ten metals in which a third or more of the atoms were of those elements and had at least 1 μB, three bulk moduli were 24 to 43% below the measured ones, and the rest within 18%.", "The values leave out spin–orbit coupling.", "The remaining notes are on the crystal's structure and ground state.", "r²SCAN puts grey tin, the reference for Sn, about 0.1 eV per atom too far below white tin, the metal (against the real difference in Mehl et al., arXiv:2010.07168). So a metal's formation energy can be about 0.1 eV too high for each Sn atom, as our fit to measured intermetallics also finds, with a wide scatter. That changes its energy above the hull only where elemental Sn is a competing phase.", "r²SCAN can give a metal moments that are too large, or that the real one lacks, and can choose the wrong order.", "r²SCAN's large moments on Mn made several metals' volumes over 5% too large in our tests."], "caution": "The crystal's structure or ground state is in some doubt; see the notes after the results.", "values": {"log_moment_slope_with_log_volume": 1.02, "hydrostatic_bulk_modulus_GPa": 69.6}, "structure": {"cell": {"a": 5.474, "c": 8.677}, "sites": [["Sc", "1a", 0, 0, 0], ["Mn", "6i", 0.5, 0, 0.2296], ["Sn", "2d", "1/3", "2/3", 0.5], ["Sn", "2e", 0, 0, 0.3315], ["Ge", "2c", "1/3", "2/3", 0]], "relaxed_in": "r²SCAN", "starting_structure": "a calculated one from the Materials Project"}, "ground_state": {"method": "r²SCAN", "program": "dft", "energy_above_hull_meV_per_atom": 13, "magnetic_order": "antiferromagnetic"}, "notes_on_the_results": {"notes": ["With 2% less and more volume (steps of 0.02 in ln V), and the shape and atoms relaxed, in the same magnetic order, the pressure changes by +1.47 and −1.32 GPa, which is a bulk modulus of 69.6 GPa. Each 1% of volume changes a by 0.40% and c by 0.20%.", "The integral of the spin density's size, which is 1.73 μB per atom, changes by −2.10% when squeezed and by +2.00% when stretched, so d ln m/d ln V is 1.02.", "The remaining notes are on the crystal's structure and ground state.", "In its magnetic order, a distortion strains the crystal by up to 0.4% and shifts atoms by up to 0.05 Å, which is averaged out in the structure that is given."]}, "run_times": {"this_property": ["r²SCAN relaxation in a fixed cell, 6 runs (26 atoms, 224 k-points, spin-polarised): from 61 s (1 step) to 5.3 min (5 steps) on 16 vCPUs (AMD EPYC), summing to 18 min."]}}